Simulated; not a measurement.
{"formula": "K2NaBiBr6", "space_group": "P2_1/c", "property": "refractive index and optical absorption", "method": {"name": "r²SCAN+rVV10 by independent particles, moved to HSE06's gap, without excitons, local fields, phonons or spin–orbit coupling", "program": "dft", "known_error": "In our tests on 54 crystals with direct gaps over 1.2 eV, it missed the refractive index measured below the gap by 3% on average, while Abbe numbers were about a quarter too high, and absorption near the edge was often only half the measured."}, "notes": ["The onsets share the error of HSE06's gap. In our tests on 56 compounds of Tl, Pb or Bi, HSE06 without spin–orbit coupling missed the measured gap by 0.5 eV on average, and was usually too wide.", "Coordinates of k are in the reciprocal axes of the conventional cell.", "The remaining notes are on the crystal's structure and ground state.", "Without spin–orbit coupling, the gap in r²SCAN+rVV10 of a compound of Pb, Bi or Po can be far wider than the real one, as it is in PbTe and Bi₂Te₃.", "With spin–orbit coupling a gap in r²SCAN+rVV10 is usually too narrow, so it needn't be nearer the real one than the gap without."], "caution": "Some of these results are doubtful; see the notes after them.", "structure": {"cell": {"a": 7.415, "b": 8.083, "c": 13.059, "beta": 123.66}, "sites": [["K", "4e", 0.2111, 0.094, 0.7483], ["Na", "2a", 0, 0, 0], ["Bi", "2d", 0.5, 0, 0.5], ["Br", "4e", 0.1252, 0.185, 0.4431], ["Br", "4e", 0.267, 0.6943, 0.4428], ["Br", "4e", 0.3714, 0.0309, 0.2504]], "relaxed_in": "r²SCAN+rVV10", "starting_structure": "a calculated one from the Alexandria database"}, "values": {"refractive_index_at_long_wavelengths": 1.93, "electronic_permittivity": 3.74, "refractive_index_at_589_nm": 2.01, "refractive_index_at_589_nm_by_polarisation": {"at 13° from a": 2.01, "at 21° from c": 2.01, "along b": 2.02}, "birefringence_at_long_wavelengths": 0.01, "birefringence_at_589_nm": 0.01, "abbe_number": 16, "onset_of_direct_absorption_at_1_per_μm_eV": 4.32, "onset_above_band_gap_eV": 0.09, "onset_of_direct_absorption_at_10_per_μm_eV": 4.43, "direct_absorption_at_589_nm_per_μm": 0, "efficiency_of_an_ideal_solar_cell_0.5_μm_thick_by_direct_absorption_percent": 0.0}, "ground_state": {"method": "r²SCAN+rVV10", "program": "dft", "energy_above_hull_meV_per_atom": 12, "magnetic_order": "none"}, "notes_on_the_results": {"notes": ["Every transition is moved up by 0.45 eV, which makes the least direct gap 4.32 eV, as in HSE06. The band gap in HSE06 is 4.23 eV, and without phonons nothing is absorbed between the two.", "The transition across r²SCAN+rVV10's least direct gap, at the zone-boundary point k = (0.5, 0, 0), is allowed: its Kane energy 2|p|²/m is 1.21 eV, as a mean over polarisations. Another strong transition lies only 0.11 eV higher, and isn't counted.", "The polarisations' onsets lie close together: their spread, from where one reaches 1 per μm to where all do, is 0.07 eV.", "Up to 11 eV, the mean ε₂, smoothed by 0.1 eV, has peaks of 7.2 at 4.9 eV, 7.4 at 5.7 eV and 5.1 at 9.0 eV.", "Spin–orbit coupling, which is left out, narrows the least direct gap by 1.02 eV, and may move the onsets by as much.", "The remaining notes are on the crystal's structure and ground state.", "An estimate puts this formula's other structure higher. It rests on a stored DFT result in the DFT code's r²SCAN, shifted by a fit to the scale of the DFT code's r²SCAN+rVV10. Only the shift depends on a structure that a learned potential relaxed."]}, "run_times": {"this_property": ["HSE06 single point with band energies (20 atoms, 8 k-points, bands at 6 k-points): 52 s on 16 vCPUs (Intel Xeon).", "r²SCAN+rVV10 single point with independent-particle optics (20 atoms, 24 k-points, 12-point k-mesh for the optics, 196 bands, k·p interpolation between the k-points): 2.5 min on 4 vCPUs (Intel Xeon).", "r²SCAN+rVV10 single point with independent-particle optics (20 atoms, 24 k-points, 1 k-point for the optics, 53 empty bands): 26 s on 16 vCPUs (Intel Xeon).", "Together these used 31 vCPU-minutes."]}}